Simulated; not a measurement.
{"formula": "LiTaO3", "space_group": "C2/m", "property": "band gap", "method": {"name": "HSE06, without phonons or spin–orbit coupling, but for the values that name the coupling", "program": "dft"}, "notes": ["The change that spin–orbit coupling makes to the gap is from HSE06 made self-consistent with it.", "Coordinates of k are in the reciprocal axes of the conventional cell."], "structure": {"cell": {"a": 9.32, "b": 8.351, "c": 6.159, "beta": 91.54}, "sites": [["Li", "4g", 0, 0.1858, 0], ["Li", "4i", 0.1849, 0, 0.6753], ["Ta", "4h", 0, 0.3051, 0.5], ["Ta", "4i", 0.2581, 0, 0.2266], ["O", "4i", 0.1547, 0, 0.9716], ["O", "4i", 0.3687, 0, 0.5572], ["O", "8j", 0.1, 0.3291, 0.7911], ["O", "8j", 0.1286, 0.1555, 0.3816]], "relaxed_in": "r²SCAN", "starting_structure": "a guess, made by putting other elements into another crystal's structure, and relaxing or resizing it with learned potentials"}, "values": {"band_gap_eV": 5.17, "gap_type": "indirect", "valence_top_at": "Γ", "conduction_bottom_at": "zone-boundary point k = (1, 0, 0)", "least_direct_gap_eV": 5.24, "least_direct_gap_at": "zone-boundary point k = (1, 0, 0)", "band_gap_with_spin_orbit_eV": 5.16, "least_direct_gap_with_spin_orbit_eV": 5.22}, "measured": ["Measured on LiTaO3 (R3c): band gap 4.71 eV (UV absorption edge).", "Measured on LiTaO3 (R3c): band gap 4.7 eV.", "Measured on LiTaO3 (R3c): smallest direct gap 4.9 eV (298 K)."], "ground_state": {"method": "r²SCAN", "program": "dft", "energy_above_hull_meV_per_atom": 62, "band_gap_eV": 4.13, "band_gap_with_spin_orbit_eV": 4.1, "magnetic_order": "none"}, "notes_on_the_results": {"notes": ["The remaining notes are on the crystal's structure and ground state.", "The crystal lies 62 meV per atom above another structure of this formula, a measured one (COD 2101846) in space group R3c."], "on_the_method": {"known_error": "In our tests on 35 oxides of early transition metals to which it gave over 4 eV, HSE06's gap was always wider than the measured one, mostly an edge of absorption, by 1.0 eV on average."}}, "run_times": {"this_property": ["HSE06 single point with band energies (20 atoms, 3×3×3 k-mesh, bands at 8 k-points): 15 s on 16 vCPUs (AMD EPYC).", "HSE06 single point (20 atoms, 16 k-points): 10 s on 16 vCPUs (AMD EPYC).", "HSE06+SOC single point (20 atoms, 16 k-points): 50 s on 16 vCPUs (AMD EPYC).", "Together these used 20 vCPU-minutes."]}}